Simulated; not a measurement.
{"formula": "NaNiHP2O7", "space_group": "P-1", "property": "magnetic ground state among collinear orders", "method": {"name": "r²SCAN+U (U = 2.4 eV on Ni)", "program": "dft", "known_error": "On oxides and halides with a U in our tests, it told rightly whether a magnet has a net moment or is an antiferromagnet in 158 of 184, missed measured ordered moments by 0.3 μB on average, and gave an order to 10 of 11 that really have none. Its competing phases and elements may have used any of our builds. Put on one zero, their energies agreed within 0.13 meV per atom in nine of ten, but about one magnetic run in fifty ended in another state."}, "notes": ["The moments are spins alone, and a site's is that within a sphere whose radius is about 0.4 of its atom's shortest bond.", "A label such as O5 counts that element's sites, in the structure's order.", "In our tests on oxides of divalent Mn or Ni, the gap in r²SCAN with a U was mostly too narrow, by up to 1.8 eV."], "caution": "Some of these results are doubtful; see the notes after them.", "structure": {"cell": {"a": 6.455, "b": 6.508, "c": 6.585, "alpha": 67.04, "beta": 84.05, "gamma": 87.74}, "sites": [["Na", "2i", 0.1609, 0.3144, 0.2393], ["Ni", "2i", 0.3569, 0.7134, 0.3902], ["H", "2i", 0.2165, 0.5734, 0.8002], ["P", "2i", 0.1396, 0.2602, 0.7196], ["P", "2i", 0.3809, 0.8364, 0.8661], ["O", "2i", 0.04, 0.7631, 0.3993], ["O", "2i", 0.0912, 0.3815, 0.8745], ["O", "2i", 0.2067, 0.0132, 0.8749], ["O", "2i", 0.301, 0.7232, 0.7168], ["O", "2i", 0.33, 0.3634, 0.5523], ["O", "2i", 0.3835, 0.6664, 0.0988], ["O", "2i", 0.4185, 0.0454, 0.2478]], "relaxed_in": "r²SCAN+U (U = 2.4 eV on Ni)", "starting_structure": "a calculated one from the Alexandria database"}, "values": {"magnetic_order": "antiferromagnetic", "kind_of_order_is_decided_in_this_method": true, "net_moment_μB_per_formula_unit": 0.0, "site_moments_μB": {"Ni": [1.74, -1.74], "O5": [0.05, -0.05]}, "list_of_orders": [{"order": "the ground state's order (spins opposed in none of the Ni–Ni pairs at 3.20 Å, none at 4.97 Å, all at 5.23 Å and all at 5.25 Å)", "energy_meV_per_magnetic_atom": -3.1}, {"order": "spins opposed in none of the Ni–Ni pairs at 3.20 Å, all at 4.97 Å, none at 5.23 Å and all at 5.25 Å", "energy_meV_per_magnetic_atom": -2.5}, {"order": "spins opposed in all of the Ni–Ni pairs at 3.20 Å, none at 4.97 Å, all at 5.23 Å and none at 5.25 Å", "energy_meV_per_magnetic_atom": -2.0}, {"order": "spins opposed in none of the Ni–Ni pairs at 3.20 Å, none at 4.97 Å, all at 5.23 Å and none at 5.25 Å", "energy_meV_per_magnetic_atom": -1.9}, {"order": "parallel spins", "energy_meV_per_magnetic_atom": 0}]}, "ground_state": {"method": "r²SCAN+U", "program": "dft", "energy_above_hull_meV_per_atom": 0}, "notes_on_the_results": {"notes": ["By their coarse meshes of k-points, the list's energies can be several meV off.", "Spins are parallel out to 4.97 Å, and opposed in all of the Ni–Ni pairs at 5.23 Å and in all at 5.25 Å. The spins form alternating (1 0 −1) layers, 4.2 Å apart.", "This is the lowest state found from 17 collinear starts. The list's distances and energies, per Ni, are from rougher runs with fewer k-points, on the structure relaxed from parallel spins. With the full k-points, and relaxed only where that promised a gain, this state lies 3.1 meV per Ni below parallel spins. Relaxing this order promised next to no gain, so its structure is the one to which the parallel start relaxed. The list leaves out further states, from −1.8 up."]}}